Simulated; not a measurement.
{"formula": "Sr17Ta10S42", "space_group": "P1", "property": "relaxed structure and formation energy", "method": {"name": "r²SCAN+rVV10", "program": "dft"}, "notes": ["A learned potential took the relaxation's first steps, and DFT finished it. No distortion of lower symmetry was looked for, except any that an order of spins or orbitals brings, so the crystal may be unstable against one.", "The values with spin–orbit coupling rest on a further run, with no atom moved. All the others leave it out.", "The hull is built from a list of measured and predicted phases of these elements, in the same method. Most of those were relaxed by a learned potential and then loosely by DFT, which in a few left the potential's cell as it was.", "In our tests the cohesive energies of 22 transition metals missed by 0.4 eV per atom on average, and a compound carries its elements' errors in proportion.", "A label such as Sr1 counts that element's sites, in the structure's order.", "The relaxed crystal is itself among the listed phases, one from the Materials Project.", "The gap in r²SCAN+rVV10 is typically 20 to 30% too narrow, by our tests."], "caution": "Some of these results are doubtful; see the notes after them.", "structure": {"cell": {"a": 12.15, "b": 12.211, "c": 12.19, "alpha": 96.24, "beta": 96.29, "gamma": 96.3}, "sites": [["Sr", "1a", 0, 0, 0], ["Sr", "1a", -0.0004, 0.1472, 0.3912], ["Sr", "1a", 0.0325, 0.6678, 0.8065], ["Sr", "1a", 0.2208, 0.6324, 0.1474], ["Sr", "1a", 0.2343, 0.7803, 0.5255], ["Sr", "1a", 0.3191, 0.4637, 0.7044], ["Sr", "1a", 0.3218, 0.3352, 0.3377], ["Sr", "1a", 0.3697, 0.0156, 0.1539], ["Sr", "1a", 0.5313, 0.4501, 0.0568], ["Sr", "1a", 0.5344, 0.0983, 0.8388], ["Sr", "1a", 0.5585, 0.966, 0.4731], ["Sr", "1a", 0.6568, 0.8088, 0.0425], ["Sr", "1a", 0.6701, 0.6832, 0.6856], ["Sr", "1a", 0.6832, 0.3239, 0.4737], ["Sr", "1a", 0.8537, 0.7736, 0.372], ["Sr", "1a", 0.8911, 0.4304, 0.1799], ["Sr", "1a", 0.903, 0.3027, 0.821], ["Ta", "1a", 0.1176, 0.8948, 0.2675], ["Ta", "1a", 0.1743, 0.2752, 0.9843], ["Ta", "1a", 0.2958, 0.0833, 0.4698], ["Ta", "1a", 0.3357, 0.773, 0.8271], ["Ta", "1a", 0.4965, 0.6135, 0.3268], ["Ta", "1a", 0.6178, 0.3962, 0.7715], ["Ta", "1a", 0.674, 0.1134, 0.1471], ["Ta", "1a", 0.8082, 0.5849, 0.959], ["Ta", "1a", 0.8375, 0.9521, 0.6503], ["Ta", "1a", 0.9941, 0.4512, 0.4861], ["S", "1a", 0.004, 0.2484, 0.0479], ["S", "1a", 0.071, 0.7131, 0.3112], ["S", "1a", 0.0779, 0.3857, 0.3385], ["S", "1a", 0.1146, 0.9682, 0.4746], ["S", "1a", 0.1212, 0.5705, 0.6052], ["S", "1a", 0.1462, 0.343, 0.8198], ["S", "1a", 0.1608, 0.85, 0.0857], ["S", "1a", 0.1893, 0.856, 0.7645], ["S", "1a", 0.1908, 0.1034, 0.2695], ["S", "1a", 0.2371, 0.1087, 0.9617], ["S", "1a", 0.2425, 0.2475, 0.5417], ["S", "1a", 0.2685, 0.6211, 0.9034], ["S", "1a", 0.2922, 0.4017, 0.1088], ["S", "1a", 0.3257, 0.8906, 0.3434], ["S", "1a", 0.3266, 0.5862, 0.3864], ["S", "1a", 0.3859, 0.0155, 0.6196], ["S", "1a", 0.4166, 0.7078, 0.6775], ["S", "1a", 0.4559, 0.8989, 0.9485], ["S", "1a", 0.4553, 0.3226, 0.8339], ["S", "1a", 0.4622, 0.1613, 0.3938], ["S", "1a", 0.4729, 0.6762, 0.1582], ["S", "1a", 0.5259, 0.1972, 0.0855], ["S", "1a", 0.5401, 0.4566, 0.608], ["S", "1a", 0.556, 0.4433, 0.3027], ["S", "1a", 0.6, 0.59, 0.8854], ["S", "1a", 0.6108, 0.9646, 0.2301], ["S", "1a", 0.6222, 0.7341, 0.4459], ["S", "1a", 0.6652, 0.9299, 0.7092], ["S", "1a", 0.6734, 0.2312, 0.6936], ["S", "1a", 0.733, 0.3788, 0.9629], ["S", "1a", 0.7484, 0.0477, 0.9941], ["S", "1a", 0.7638, 0.624, 0.1426], ["S", "1a", 0.7932, 0.2327, 0.2745], ["S", "1a", 0.8109, 0.5091, 0.7535], ["S", "1a", 0.8088, 0.011, 0.4791], ["S", "1a", 0.8422, 0.5265, 0.4177], ["S", "1a", 0.8482, 0.768, 0.916], ["S", "1a", 0.8972, 0.781, 0.6241], ["S", "1a", 0.9278, 0.3048, 0.5686], ["S", "1a", 0.9348, 0.9367, 0.2211], ["S", "1a", 0.9611, 0.0691, 0.7696], ["S", "1a", 0.9914, 0.5457, 1.0024]], "relaxed_in": "r²SCAN+rVV10", "before_relaxation": {"source": "a calculated one from the Materials Project", "space_group": "P1", "cell": {"a": 12.262, "b": 12.311, "c": 12.312, "alpha": 96.21, "beta": 96.38, "gamma": 96.26}, "sites": [["Sr", "1a", 0, 0, 0], ["Sr", "1a", 0.0026, 0.1459, 0.3901], ["Sr", "1a", 0.0317, 0.6674, 0.8], ["Sr", "1a", 0.222, 0.6323, 0.142], ["Sr", "1a", 0.2391, 0.7801, 0.5213], ["Sr", "1a", 0.3198, 0.4606, 0.703], ["Sr", "1a", 0.3224, 0.3348, 0.3333], ["Sr", "1a", 0.3707, 0.016, 0.1503], ["Sr", "1a", 0.5338, 0.4469, 0.0527], ["Sr", "1a", 0.5388, 0.0961, 0.8332], ["Sr", "1a", 0.561, 0.9653, 0.4661], ["Sr", "1a", 0.6547, 0.8055, 0.0382], ["Sr", "1a", 0.6692, 0.6818, 0.6821], ["Sr", "1a", 0.6842, 0.3252, 0.4697], ["Sr", "1a", 0.857, 0.7718, 0.3689], ["Sr", "1a", 0.8924, 0.4267, 0.1742], ["Sr", "1a", 0.9055, 0.3036, 0.8159], ["Ta", "1a", 0.1213, 0.8952, 0.2659], ["Ta", "1a", 0.1744, 0.2741, 0.9817], ["Ta", "1a", 0.2999, 0.0837, 0.4656], ["Ta", "1a", 0.3354, 0.771, 0.8227], ["Ta", "1a", 0.4978, 0.6119, 0.3215], ["Ta", "1a", 0.6204, 0.3955, 0.7683], ["Ta", "1a", 0.6751, 0.1107, 0.1433], ["Ta", "1a", 0.8099, 0.5848, 0.9558], ["Ta", "1a", 0.8368, 0.95, 0.6468], ["Ta", "1a", 0.9959, 0.4503, 0.4809], ["S", "1a", 0.0044, 0.2483, 0.0422], ["S", "1a", 0.0758, 0.715, 0.309], ["S", "1a", 0.0783, 0.3835, 0.3349], ["S", "1a", 0.1207, 0.9686, 0.4715], ["S", "1a", 0.1218, 0.5683, 0.5998], ["S", "1a", 0.1484, 0.3391, 0.8173], ["S", "1a", 0.1628, 0.8516, 0.0852], ["S", "1a", 0.1909, 0.8531, 0.7584], ["S", "1a", 0.1937, 0.1033, 0.268], ["S", "1a", 0.235, 0.108, 0.9614], ["S", "1a", 0.2465, 0.2466, 0.537], ["S", "1a", 0.2667, 0.6212, 0.8986], ["S", "1a", 0.2925, 0.4, 0.1041], ["S", "1a", 0.3285, 0.8923, 0.3399], ["S", "1a", 0.3292, 0.586, 0.38], ["S", "1a", 0.3906, 0.0156, 0.6132], ["S", "1a", 0.4161, 0.7043, 0.6757], ["S", "1a", 0.455, 0.897, 0.9423], ["S", "1a", 0.4598, 0.3209, 0.8302], ["S", "1a", 0.4642, 0.1616, 0.3894], ["S", "1a", 0.4741, 0.672, 0.1533], ["S", "1a", 0.5289, 0.1938, 0.0796], ["S", "1a", 0.5421, 0.4556, 0.6068], ["S", "1a", 0.556, 0.4424, 0.2987], ["S", "1a", 0.6026, 0.5877, 0.8824], ["S", "1a", 0.6108, 0.9629, 0.2246], ["S", "1a", 0.6228, 0.7318, 0.4395], ["S", "1a", 0.6645, 0.9277, 0.7018], ["S", "1a", 0.6766, 0.2329, 0.6902], ["S", "1a", 0.7357, 0.3791, 0.9582], ["S", "1a", 0.7489, 0.0435, 0.9927], ["S", "1a", 0.7661, 0.6222, 0.1377], ["S", "1a", 0.7931, 0.2296, 0.2699], ["S", "1a", 0.8114, 0.5095, 0.7511], ["S", "1a", 0.8116, 0.0084, 0.4769], ["S", "1a", 0.8457, 0.525, 0.4112], ["S", "1a", 0.8479, 0.7663, 0.9131], ["S", "1a", 0.8951, 0.7797, 0.6209], ["S", "1a", 0.9285, 0.3058, 0.5631], ["S", "1a", 0.9397, 0.937, 0.2218], ["S", "1a", 0.956, 0.0659, 0.7686], ["S", "1a", 0.9919, 0.5459, 0.9975]]}}, "values": {"formation_energy_eV_per_atom": -1.81, "energy_above_hull_meV_per_atom": 0, "cohesive_energy_eV_per_atom": 5.37, "band_gap_eV": 2.06, "density_g_per_cm3": 4.35, "volume_Å3_per_atom": 25.7, "magnetic_order": "none", "formation_energy_with_spin_orbit_eV_per_atom": -1.808, "band_gap_with_spin_orbit_eV": 2.0, "dimensions_of_bonding": 3, "is_polar": true, "nearest_neighbours_Å": {"Ta–S": 2.24, "Sr–S": 2.93}, "neighbours": {"Sr1": "8 S (7 at 3.00 to 3.21 and 1 at 3.81 Å) and 2 Ta at 3.81 and 3.82 Å [1 more S at 4.23 Å]", "Sr2, Sr5, Sr8, Sr9, Sr13 and Sr17": "8 S at 2.93 to 3.49 Å", "Sr3, Sr6, Sr7, Sr11 and Sr16": "7 S at 2.95 to 3.15 Å", "Sr4 and Sr15": "8 S (7 at 2.97 to 3.19 and 1 at 3.75 Å) [1 more S at 4.29 to 4.33 Å]", "Sr10 and Sr14": "7 S at 3.00 to 3.20 Å", "Sr12": "8 S (7 at 2.95 to 3.16 and 1 at 3.88 Å) and 2 Ta at 3.58 and 3.77 Å [1 more S at 4.48 Å]", "Ta1, Ta3 and Ta8": "6 S at 2.29 to 2.75 Å [TaS₆ octahedron, uneven bonds, angles 77 to 105°]", "Ta2, Ta4, Ta5, Ta7, Ta9 and Ta10": "4 S at 2.24 to 2.30 Å [TaS₄ tetrahedron, angles 105 to 115°]", "Ta6": "6 S (3 at 2.32 to 2.34 and 3 at 2.63 to 2.65 Å) [TaS₆ octahedron, uneven bonds, angles 78 to 99°]", "S1, S2, S3, S5, S7, S11, S12, S13, S15, S16, S17, S18, S19, S21, S22, S23, S24, S26, S27, S28, S29, S31, S33, S35, S36, S38 and S39": "1 Ta at 2.26 to 2.36 Å and 3 Sr at 2.95 to 3.33 Å", "S4": "2 Ta at 2.49 and 2.59 Å (88° apart) and 3 Sr (2 at 2.93 and 1 at 3.75 Å)", "S6, S8, S10 and S41": "1 Ta at 2.24 to 2.26 Å and 2 Sr at 2.94 to 3.14 Å", "S9 and S14": "2 Ta at 2.60 to 2.75 Å and 4 Sr (3 at 2.95 to 3.08 and 1 at 3.75 to 3.81 Å)", "S20, S32, S37 and S42": "1 Ta at 2.34 to 2.46 Å and 4 Sr at 2.96 to 3.49 Å", "S25, S30 and S34": "2 Ta at 2.58 to 2.65 Å (84 to 85° apart) and 3 Sr at 2.97 to 3.10 Å", "S40": "1 Ta at 2.36 Å and 4 Sr (3 at 3.01 to 3.09 and 1 at 3.88 Å)"}, "shortest_distances_of_other_pairs_Å": {"Ta–Ta": 3.52, "Sr–Ta": 3.57}, "lowest_mixture_of_other_formulas": [{"formula": "SrS", "space_group": "Fm-3m", "share_of_atoms": 0.493, "formation_energy_eV_per_atom": -2.489, "structure_is_from": "the Materials Project"}, {"formula": "TaS3", "space_group": "P2_1/m", "share_of_atoms": 0.29, "formation_energy_eV_per_atom": -0.964, "structure_is_from": "the Materials Project"}, {"formula": "TaS2", "space_group": "P6_3/mmc", "share_of_atoms": 0.217, "formation_energy_eV_per_atom": -1.209, "structure_is_from": "the Materials Project"}], "energy_above_that_mixture_meV_per_atom": -41}, "notes_on_the_results": {"notes": ["Through its 7 to 8 S, each Sr shares faces with 0 to 2 Sr and 0 to 2 Ta, edges with 2 to 5 Sr and 1 to 2 Ta, and corners with 4 to 7 Sr and 2 to 4 Ta. Through its 4 to 6 S, each Ta shares faces with 0 to 6 Sr and 0 to 1 Ta, edges with 0 to 3 Sr, and corners with 3 to 6 Sr.", "The formation energy is relative to fcc Sr (ferromagnetic in r²SCAN+rVV10, unlike the real metal; the moments lower that metal by about 8 meV per Sr atom), bcc Ta and orthorhombic S₈.", "Learned potentials relaxed some other structures of this formula and put them higher, and DFT didn't calculate them, so one may still be lower.", "No moments survive from a start with parallel spins.", "Whether the band gap is direct is left open, since the calculated cell is nearly 3 copies of a smaller one, whose bands it folds together."], "on_the_method": {"known_error": "On compounds with a large volume per atom in our tests, it missed measured formation enthalpies by 0.06 eV per atom and volumes by 1.7% on average. Its competing phases and elements may have used any of our builds. Put on one zero, their energies agreed within 0.13 meV per atom in nine of ten, but about one magnetic run in fifty ended in another state."}}, "run_times": {"relaxation_and_ground_state": ["The learned potential PET-MAD, first guess at the structure, which DFT may not use (69 atoms): 18 s on 4 vCPUs (AMD EPYC).", "r²SCAN+rVV10 single point, 3 runs (69 atoms): from 32 s (6 k-points) to 61 s (3×3×3 k-mesh) on 16 vCPUs, summing to 2.1 min.", "r²SCAN+rVV10 relaxation (69 atoms, 6 k-points, 7 steps): 49 s on 16 vCPUs (AMD EPYC).", "r²SCAN+rVV10 single point with band energies, 3 runs (69 atoms, 8 k-points): from 1.9 min (bands at 57 k-points) to 4.5 min (bands at 53 k-points) on 16 vCPUs, summing to 10 min.", "r²SCAN+rVV10+SOC single point with band energies (69 atoms, 6 k-points, bands at 13 k-points): 7.5 min on 16 vCPUs (Intel Xeon).", "Together these used 5.5 vCPU-hours."]}}